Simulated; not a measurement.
{"formula": "Mn3TiO8", "space_group": "R-3m", "property": "orbital make-up of the electronic states", "method": {"name": "r²SCAN+U+rVV10 (U = 1.7 eV on Mn and 1.4 eV on Ti), with Löwdin's projections of the states", "program": "our DFT code", "known_error": "In our tests on eleven compounds of Cr to Ni, VASP's U, which acts on other orbitals than our DFT code's, gave the d states 1 to 9 points more of the valence edge, in one made the lowest empty state another band's, and moved the d states' centre up by up to 0.4 eV and the anion's p down by up to 0.6 in the five where those were compared, while another choice of orbitals often changes a share by 10 to 60% of itself."}, "notes": ["Our DFT code projects the states on free atoms' orbitals, made orthogonal by Löwdin's method, and our own script averages over energy, so counts and shares are approximate.", "A shell's centre is the mean energy of the middle 80% of its filled states, over all its element's atoms, and its marks are the means around their 10% and 90% points. Its count includes its share of the bonds, so a formally empty shell has one too.", "What a shell has below the lowest energy that is counted, as in the 2s bands of N, O and F, is left out, so its count can be short.", "Energies are from the valence-band top, and states are counted down to −12 eV. A shell may have gaps between its marks, so its centre is a mean and needn't be a level. Weight in a distant band can pull a mark far out, and the centre too.", "The U lowers the filled states of the shell that it acts on and raises the empty ones, so these figures depend on its size.", "The shares of the highest filled and the lowest empty state are means over any states that are degenerate with them. Those within 0.3 eV can differ, since a flatter band nearby can outweigh that state.", "The rest of the states lies in shells that aren't named, such as most elements' outer s, or in no orbital, as between the atoms. Most metals' empty p shells aren't projected on, so their neighbours' counts and shares take in part of that weight.", "The remaining notes are on the crystal's structure and ground state.", "In our tests on oxides, the gap in r²SCAN with a U missed measured ones by 0.5 eV on average, and was about as often too wide as too narrow.", "r²SCAN+U+rVV10 can choose the wrong magnetic order, or give one to a crystal that really has none."], "structure": {"cell": {"a": 5.793, "c": 13.223}, "sites": [["Mn", "9d", 0.5, 0, 0.5], ["Ti", "3b", 0, 0, 0.5], ["O", "6c", 0, 0, 0.2382], ["O", "18h", 0.1626, 0.8374, 0.0952]], "relaxed_in": "r²SCAN+U+rVV10 (U = 1.7 eV on Mn and 1.4 eV on Ti)", "starting_structure": "a calculated one from the Alexandria database"}, "values": {"filled_shells": {"Mn 3d": {"electrons_per_atom": 4.8, "centre_eV": -3.76, "lower_mark_eV": -5.8, "upper_mark_eV": -1.2}, "Ti 3d": {"electrons_per_atom": 1.8, "centre_eV": -3.39, "lower_mark_eV": -5.2, "upper_mark_eV": -1.5}, "O 2p": {"electrons_per_atom": 4.8, "centre_eV": -2.67, "lower_mark_eV": -5.0, "upper_mark_eV": -0.6}}, "shares_within_0.3_eV_of_the_valence_band_top_percent": {"O 2p": 88, "Mn 3d": 9, "Ti 3d": 1, "the rest": 2}, "shares_within_0.3_eV_of_the_conduction_band_bottom_percent": {"Mn 3d": 47, "O 2p": 32, "Ti 3d": 14, "the rest": 6}, "shares_of_the_highest_filled_state_percent": {"O 2p": 97, "Mn 3d": 1, "the rest": 1}, "shares_of_the_lowest_empty_state_percent": {"Mn 3d": 47, "O 2p": 28, "Ti 3d": 19, "the rest": 6}}, "ground_state": {"method": "r²SCAN+U+rVV10", "program": "our DFT code", "energy_above_hull_meV_per_atom": 122, "magnetic_order": "antiferromagnetic"}, "notes_on_the_results": {"notes": ["The remaining notes are on the crystal's structure and ground state.", "Another structure of this formula, one from the Materials Project in space group P6_3mc, lies 62 meV per atom below the crystal."]}, "run_times": {"this_property": ["Our DFT code, r²SCAN+U+rVV10 single point with density of states (24 atoms, 5×5×5 k-mesh, 11×11×11 k-mesh for the density of states, spin-polarised): 43 s on 16 vCPUs (AMD EPYC)."]}}